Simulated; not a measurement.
{"formula": "In3MoO7", "space_group": "P2_1", "property": "lattice thermal conductivity", "of": {"temperature_K": 300}, "method": {"name": "harmonic phonons by finite displacements in r²SCAN+U", "program": "Our DFT code for the forces and phonopy 4.13 for the interpolation, with our own scripts for the force constants and sums", "known_error": "In our tests of r²SCAN, 11 of 136 crystals with a measured structure had an imaginary mode, and in 7 crystals whose lowest mode was at 20i to 73i cm⁻¹, VASP's lay within 9 cm⁻¹ of it."}, "notes": ["Its magnetic state has less symmetry than its space group, as has any distortion that comes with it, which can split modes, and where it makes two kinds of one named point, the softer is listed.", "Wavevectors q are in the reciprocal axes of the conventional cell.", "The remaining notes are on the crystal's structure and ground state.", "The gap in r²SCAN+U may be too narrow, but a U on Mo or W can also open a gap in a crystal that is really a metal.", "r²SCAN+U can choose the wrong magnetic order, or give one to a crystal that really has none.", "A U can give moments to a compound with one d electron that really has none, as it does the metal SrVO₃, and VO₂, whose ions really pair.", "With a U, an order of the d orbitals can distort a crystal far more than it really does."], "caution": "Some of these results are doubtful; see the notes after them.", "structure": {"cell": {"a": 6.093, "b": 7.248, "c": 6.379, "beta": 108.63}, "sites": [["In", "2a", 0.0024, 0, 0.0234], ["In", "2a", 0.4616, 0.9893, 0.5022], ["In", "2a", 0.488, 0.25, 0.9779], ["Mo", "2a", 0.0016, 0.7556, 0.5032], ["O", "2a", 0.0684, 0.0001, 0.4133], ["O", "2a", 0.1045, 0.2291, 0.8473], ["O", "2a", 0.1137, 0.7788, 0.8334], ["O", "2a", 0.2871, 0.6898, 0.4997], ["O", "2a", 0.3188, 0.2743, 0.5548], ["O", "2a", 0.3809, 0.0032, 0.1576], ["O", "2a", 0.3875, 0.4919, 0.1466]], "relaxed_in": "r²SCAN+U (U = 2.7 eV on Mo)", "starting_structure": "a calculated one from the Alexandria database"}, "values": {"conductivity_W_per_m_K": null}, "ground_state": {"method": "r²SCAN+U", "program": "our DFT code", "energy_above_hull_meV_per_atom": 81, "magnetic_order": "ferromagnetic", "kind_of_order_is_decided_in_this_method": false}, "notes_on_the_results": {"notes": ["No conductivity was calculated, since the Boltzmann equation needs every phonon to be real.", "There are imaginary modes at 2 of the 8 wavevectors that were calculated. The lowest calculated mode is 65i cm⁻¹ at q = (1/2, 0, 0). It has 75% of its kinetic energy on O and 20% on In. O moves furthest. So the crystal would distort at 0 K, unless zero-point motion prevents it. Heat can make such a structure stable, which harmonic phonons can't show.", "Its d or f orbitals are ordered, and how its modes split depends on which of their states the search found.", "The remaining notes are on the crystal's structure and ground state.", "The crystal's relaxation began in space group C222_1 with 22 atoms in the primitive cell, and didn't keep that symmetry.", "The magnetic order is undecided, since an order that lay near or below parallel spins in rougher runs has no final run on this structure."]}, "run_times": {"this_property": ["Our DFT code, r²SCAN+U single point, 595 runs (spin-polarised): from 63 s (44 atoms, 72 k-points) to 6.0 min (88 atoms, 36 k-points) on 16 vCPUs, summing to 31 h.", "Our DFT code, PBEsol+U single point, 4 runs (spin-polarised): from 22 s (44 atoms, 20 k-points) to 97 s (44 atoms, 96 k-points) on 16 vCPUs (AMD EPYC), summing to 2.8 min.", "Our DFT code, PBEsol+U search for the lowest filling of the orbitals (44 atoms, 6 k-points, spin-polarised, light settings): 5.3 min on 4 vCPUs (AMD EPYC).", "Our DFT code, PBEsol+U relaxation, 2 runs (44 atoms, spin-polarised): 85 s (84 k-points, 2 steps) and 2.8 min (40 k-points, 11 steps) on 16 vCPUs (AMD EPYC).", "Our DFT code, PBEsol+U single point with band energies, 3 runs (22 atoms, 144 k-points, spin-polarised): from 28 s (bands at 30 k-points) to 97 s (bands at 251 k-points) on 16 vCPUs (AMD EPYC), summing to 2.8 min.", "Our DFT code, PBEsol+U DFPT permittivity and Born charges with their ground state (22 atoms, 90 k-points, further k-points of its own for the field's response, spin-polarised): 2.2 min on 16 vCPUs (AMD EPYC).", "phonopy, phonon spectrum and thermal properties from given force constants (22 atoms): 13 s on 4 vCPUs (AMD EPYC).", "phonopy, phonon density of states from given force constants (22 atoms): 5 s on 4 vCPUs (AMD EPYC).", "Together these used 494 vCPU-hours."]}}